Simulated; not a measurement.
{"title": "A matched pair for the selective deposition of Ru: Ru(EtCp)(NC₄H₄), with no inhibitor, on TiN(100) and on Si₃N₄", "precursor": "Ru(EtCp)(NC₄H₄) [(ethylcyclopentadienyl)(pyrrolyl)ruthenium]", "co-reactant": "H₂ [hydrogen]", "series": ["Selective deposition: each precursor, with no inhibitor, on two surfaces. The first is bare TiN(100), and the second is amorphous Si₃N₄ with 4.3 NH₂ and 4.3 NH per nm²"], "method": "Plane-wave PAW DFT, on periodic slabs. Learned potentials quenched any glass and proposed the poses and paths, and r²SCAN+rVV10 refined the lowest, so it gives the structures, bond lengths and charges. The other functionals' energies are single points on those structures, with hybrids only where the slab has a gap. A lower pose or path may exist, and only a few sorts of first reaction were searched.", "known_errors": "Such calculations failed our test of whether they predict a measured selectivity. A kinetic rule, which we fixed beforehand, turned their energies into a call of growth on one surface, on the other, or with no selectivity. It was right for 22 of 50 published cases (44%), where always saying “no selectivity” is right for 25. Of the 25 selective cases it got 6 and had 3 backwards, and it called 9 of the other 25 selective. Where all the functionals agreed it was right for 19 of 38. On 24 further cases it got 11, as does that same guess. This tests the slabs, the energies and that rule together, and says nothing of any one energy's accuracy. The simpler comparisons of rates that are given here weren't tested themselves, and neither they nor the methods' agreement should be read as a forecast of whether or where a film grows. Each surface is one small, ideal patch, which is taken to stay as it is. A rate is that of the most reactive site that was found, however scarce, so a face with few such sites can seem as reactive as one with many. Steps, grain boundaries, dirt, later reactions, the precursor's decomposition in the gas and the growth of nuclei are left out, so a ratio of first steps' rates isn't a film's selectivity. This method's transition states missed our check against measurements: r²SCAN+rVV10 put 18 of 19, mostly of small molecules on silicon and metals, lower against the gas than experiments do, and was off by 0.38 eV on average (76% of their mean size, or 3.7 decades in a rate at 250 °C), and rev-vdW-DF2 by 0.30 eV (59%). A second check judged r²SCAN+rVV10's mean errors by pass marks that we fixed beforehand. Its measurements are mostly of small molecules, and its desorptions mostly of weakly bound ones, near 200 K. The 55 free-energy barriers to desorption from metals were 22% off, mostly too high, which passes, but is no better than guessing one value for all (rev-vdW-DF2 was 30% off, mostly too low, and misses). Without Au and Ag r²SCAN+rVV10's error is 32%, which would miss. The 31 on bare oxides and graphite were 18% off, which passes (rev-vdW-DF2 was 29% off, and misses). The 20 prefactors of desorption were 1.5 decades off, mostly too high, which only just passes, but is no better than guessing one value for all. The 16 free-energy barriers to a first reaction on metals were 26% off, mostly too low, which misses (rev-vdW-DF2 was 26% off, mostly too low, and misses). The 14 free-energy barriers to a layer's decomposition on metals were 51% off, mostly too high, which misses, and is no better than guessing one value for all (rev-vdW-DF2 was 50% off, and misses). The worst was four times too high, in a perfect layer that left its fragments no free site, and 3 more layers gave no value. The 10 chances that a precursor reacts at a collision were 4.2 decades off, too high in 8, which misses, and is no better than guessing one value for all (rev-vdW-DF2 was 4.0 decades off, too high in 8, and misses). About half of those references are our estimates from the dose that saturates a face, whereas the calculation is for its best site. The 12 chances that H₂ or CH₄ reacts at a collision with a metal were 1.6 decades off, too high in 12, which passes (rev-vdW-DF2 was 1.0 decades off, too high in 10, and passes). The 43 full layers' densities were 27% off, which misses. On metals the outcome was right for 42 of 43 molecules that react on heating, and 18 of 27 that leave whole, which misses. Another 5 of its slowest cases hadn't ended. No rate was checked for a precursor of Mo, Ru or Hf, on a native oxide, or for any precursor on a layer. The Si₃N₄ slab isn't in its lowest form. The values here count from the slab as it was prepared, unless they say otherwise.", "definitions": "Energies are electronic ones, in eV, with no zero-point term. A binding energy, a top and a reaction energy count from the surface and the molecule apart, and are negative where they lie lower. A reaction's top is its highest saddle, or what stands in for one, and its products may lie higher still. Its barrier is that top above the whole molecule's bound state, as it's given. No barrier was searched between that state and the gas or a path's start, so the desorption barrier is taken as the binding's size. A reaction's values are those of the site where its path was followed, and its product may lie lower at another. A table of the fastest reaction's rates takes each method's own fastest at each temperature. A star marks what is bound to the surface, and ·H a molecule or ligand that has taken up a hydrogen.", "rates": {"about": "Rates are by transition-state theory, from each named method's energies on r²SCAN+rVV10's structures, with a value for each temperature. The spread is the range of the methods' logarithms. rev-vdW-DF2 and optB88-vdW are close kin, so their agreement shows little. Gases are ideal, with their translation, rigid rotation, symmetry number and spin. Calculated vibrations are r²SCAN+rVV10's harmonic ones, of the whole molecule and of the surface's light atoms that it engages. A small imaginary one counts as real, and any under 50 cm⁻¹ is raised to that. Estimated vibrations come from a rule of ours, which turns a gas's rigid motions into soft vibrations and is fitted to calculated ones, so their prefactors are only typical ones. On 919 calculated states, most of them outside that fit, it misses the free energy's thermal part by 12% on average (about 13-fold in a rate at 280 °C), and by far more with bulky ligands, so it's shifted to match a like calculated state where there is one. Where H₂ meets a precursor's fragment, the estimate for a top or an added product is instead the median of the like calculated ones, which misses those by 7% on average. Every site is taken to cover 0.2 nm², to match the calculated one, to ignore its neighbours and to trap each molecule that strikes it while it's empty. Desorption follows from that by detailed balance. “At once” marks a constant over kT/h, about 10¹³ s⁻¹, where this theory fails and no spread is given. A reaction's rate is how fast an unreacted site is converted for good, if that were its only reaction. A product can fall back until its by-product leaves, or until a further step uses it up, which is assumed to take a second. Only the time that a site spends unreacted is counted, unless a reaction's note says otherwise, so a rate can exceed that step's. An H atom that splits off an arriving molecule on a metal is assumed not to return. The rate includes the wait for a molecule, so it can't exceed the collisions, and methods that all reach that limit may still differ on the barrier. Tunnelling, other conformers and a weakly bound molecule's free gliding are left out, so the spread isn't the whole error. These are single steps on an ideal face, and not rates of growth.", "celsius": [150, 250, 350], "pressures_Pa": {"precursor": 10, "co-reactant": 100}}, "surfaces": {"TiN(100)": {"is": "bare TiN(100)", "work_function_eV": {"r²SCAN+rVV10": 2.79}}, "Si₃N₄": {"is": "amorphous Si₃N₄ with 4.3 NH₂ and 4.3 NH per nm²", "note": "This is one patch of 1.2 nm² of one glass, whose sites differ from each other and from other patches'. Its top has tetrahedra that share an edge, which may be unusually reactive.", "slab's_band_edges_from_the_vacuum_eV": {"r²SCAN+rVV10": {"highest_filled": -4.53, "lowest_empty": -0.76}, "HSE06-D3(BJ)": {"highest_filled": -5.15, "lowest_empty": -0.75}}}}, "precursor_on_the_clean_surfaces": {"TiN(100)": {"cell": "1.16 nm², 104 atoms before the gas, 3×3 k-points and 510 eV", "doubts": ["Some of these results are doubtful; see the notes after them."], "whole_molecule": {"held_by": "1 bond between its N and the face's Ti", "shortest_distances_Å": {"its N to the face's Ti": 2.24}, "bader_charge_of_the_bound_molecule_e": -0.11, "binding_energy_eV": {"r²SCAN+rVV10": -1.65, "rev-vdW-DF2": -1.42, "optB88-vdW": -1.66, "spread": "0.24 eV (15%)"}, "vibrations": "calculated", "desorption": {"log10_prefactor_per_second_at_250_C": 18.3, "log10_rate_constant_per_second": {"r²SCAN+rVV10": [-0.3, 3.2, 5.6], "rev-vdW-DF2": [2.3, 5.4, 7.4], "optB88-vdW": [-0.5, 3.1, 5.5], "spread": [2.8, 2.3, 1.9]}}}, "fastest_reaction_by_r²SCAN+rVV10_at_250_C": {"equation": "Ru(EtCp)(NC₄H₄) → Ru(EtCp)* + NC₄H₄*", "doubts": ["Its top is the highest structure on the lowest way through all that DFT's search calculated, and may be no true saddle.", "Some of these results are doubtful; see the notes after them."], "sort": "scission of its Ru–NC₄H₄ bond", "lengths_at_its_top_Å": {"Ru–N, parting": 2.97, "Ru–C, parting": 3.17}, "bader_charge_of_the_gas's_atoms_at_its_end_e": -0.99, "barrier_eV": {"r²SCAN+rVV10": 1.11, "rev-vdW-DF2": 1.14, "optB88-vdW": 1.07, "spread": "0.07 eV (6%)"}, "top_eV": {"r²SCAN+rVV10": -0.54, "rev-vdW-DF2": -0.28, "optB88-vdW": -0.59, "spread": "0.31 eV (57%)"}, "reaction_energy_eV": {"r²SCAN+rVV10": -2.56, "rev-vdW-DF2": -2.2, "optB88-vdW": -2.53, "spread": "0.36 eV (14%)"}, "vibrations": "calculated and estimated", "log10_prefactor_per_second_at_250_C": 13.2, "notes_on_the_results": {"doubts": ["An approximate top stands in for its transition state, so its rate is rough.", "A stretch of that way, between two like minima, has no located saddle, and a higher one may lie there.", "Its reaction energy is that of a lower form of the product, to which no way was calculated."]}}, "log10_rate_of_the_fastest_reaction_per_site_per_second": {"r²SCAN+rVV10": [2.6, 2.8], "rev-vdW-DF2": [-0.3, 1.0, 0.7], "optB88-vdW": [0.6, 2.9, 3.2]}, "other_reactions": [{"equation": "Ru(EtCp)(NC₄H₄) → C₁₁H₁₂NRu* + H*, by C–H scission, with the H going to the face's N", "doubts": ["Some of these results are doubtful; see the notes after them."], "r²SCAN+rVV10": {"top_eV": -0.65, "reaction_energy_eV": -0.91}, "notes_on_the_results": {"doubts": ["At 250 °C its product mostly falls back.", "On its path the molecule comes near its periodic image, so the values include that contact."]}}, {"equation": "Ru(EtCp)(NC₄H₄) → C₁₁H₁₂NRu* + H*, by C–H scission, on the face's metal atoms", "doubts": ["Some of these results are doubtful; see the notes after them."], "r²SCAN+rVV10": {"top_eV": -0.53, "reaction_energy_eV": -1.63}, "notes_on_the_results": {"doubts": ["Its path passes through a minimum at -2.63 eV in r²SCAN+rVV10, and its rate includes the wait there, with another state's vibrations standing in for that minimum's."]}}, {"equation": "Ru(EtCp)(NC₄H₄) → Ru(NC₄H₄)* + EtCp*", "doubts": ["Some of these results are doubtful; see the notes after them."], "r²SCAN+rVV10": {"top_eV": 0.01, "reaction_energy_eV": -1.71}, "notes_on_the_results": {"doubts": ["Its path passes through a minimum at -2.60 eV in r²SCAN+rVV10, and its rate includes the wait there, with another state's vibrations standing in for that minimum's.", "On its path the molecule comes near its periodic image, so the values include that contact."]}}], "notes_on_the_results": {"doubts": ["The lowest pose, at -2.58 eV in r²SCAN+rVV10, has one of the molecule's own bonds open. It isn't taken as the bound molecule, as a reaction's path opens such a bond on its way. That can be easy, and a molecule that settles in that pose is held more firmly, and may face higher barriers, than is given."]}}, "Si₃N₄": {"cell": "1.16 nm², 105 atoms before the gas, 1×1 k-points and 510 eV", "whole_molecule": {"held_by": "2 hydrogen bonds between its N and the face's H", "shortest_distances_Å": {"its N to the face's H": 2.08}, "bader_charge_of_the_bound_molecule_e": 0.02, "binding_energy_eV": {"r²SCAN+rVV10": -0.95, "rev-vdW-DF2": -0.86, "optB88-vdW": -1.13, "HSE06-D3(BJ)": -1.05, "ωB97M-V": -1.06, "spread": "0.27 eV (28%)"}, "vibrations": "calculated", "desorption": {"log10_prefactor_per_second_at_250_C": 17.9, "log10_rate_constant_per_second": {"r²SCAN+rVV10": [8.1, 10.0, 11.3], "rev-vdW-DF2": [9.1, 10.8, 11.9], "optB88-vdW": [5.9, 8.2, 9.8], "HSE06-D3(BJ)": [6.8, 9.0, 10.4], "ωB97M-V": [6.7, 8.9, 10.3], "spread": [3.2, 2.6, 2.1]}}}, "fastest_reaction_by_r²SCAN+rVV10_at_250_C": {"equation": "N–H* + Ru(EtCp)(NC₄H₄) → N–Ru(EtCp)* + pyrrole", "doubts": ["Its rate, and any one energy for its whole equation, let the by-product leave as the product takes its settled form, which has more bonds to the face. No barrier to that was searched for, so the rate is an upper limit."], "sort": "exchange of its NC₄H₄ with the face's N–H", "lengths_at_its_top_Å": {"N–H, parting": 1.37, "H–N, forming": 1.23, "Ru–N, forming": 2.19}, "barrier_eV": {"r²SCAN+rVV10": 1.22, "rev-vdW-DF2": 1.17, "optB88-vdW": 1.17, "HSE06-D3(BJ)": 1.31, "ωB97M-V": 1.55, "spread": "0.38 eV (31%)"}, "top_eV": {"r²SCAN+rVV10": 0.28, "rev-vdW-DF2": 0.31, "optB88-vdW": 0.04, "HSE06-D3(BJ)": 0.26, "ωB97M-V": 0.49, "spread": "0.45 eV (161%)"}, "vibrations": "calculated", "log10_prefactor_per_second_at_250_C": 12.2}, "log10_rate_of_the_fastest_reaction_per_site_per_second": {"r²SCAN+rVV10": [-5.6, -4.8, -4.2], "rev-vdW-DF2": [-5.6, -4.8, -4.3], "optB88-vdW": [-2.4, -2.2, -2.1], "HSE06-D3(BJ)": [-4.9, -4.3, -3.8], "ωB97M-V": [-7.6, -6.5, -5.7], "spread": [5.2, 4.3, 3.6]}, "other_reactions": [{"equation": "N–H* + Ru(EtCp)(NC₄H₄) → N–Ru(NC₄H₄)* + EtCpH", "r²SCAN+rVV10": {"top_eV": 1.14, "the_same_with_the_product_settled_to_a_lower_form_which_the_rates_do_not_use_eV": 2.87}, "notes_on_the_results": {"doubts": ["At 250 °C its product mostly falls back."]}}]}}, "co_reactant_on_the_clean_surface": {"TiN(100)": {"cell": "1.16 nm², 104 atoms before the gas, 3×3 k-points and 510 eV", "whole_molecule": {"held_by": "no bond or hydrogen bond, going by distances", "shortest_distances_Å": {"its H to the face's Ti": 2.24}, "bader_charge_of_the_bound_molecule_e": -0.02, "binding_energy_eV": {"r²SCAN+rVV10": -0.18, "rev-vdW-DF2": -0.12, "optB88-vdW": -0.13, "spread": "0.06 eV (33%)"}, "vibrations": "calculated", "desorption": {"log10_rate_constant_per_second": {"r²SCAN+rVV10": ["at once", "at once", "at once"], "rev-vdW-DF2": ["at once", "at once", "at once"], "optB88-vdW": ["at once", "at once", "at once"]}}}, "fastest_reaction_by_r²SCAN+rVV10_at_250_C": {"equation": "H₂ → H* + H*, on the face's metal atoms", "doubts": ["Some of these results are doubtful; see the notes after them."], "sort": "scission of its H–H bond on the face's metal atoms", "lengths_at_its_top_Å": {"H–H, parting": 1.4}, "bader_charge_of_the_gas's_atoms_at_its_end_e": -1.01, "barrier_eV": {"r²SCAN+rVV10": 1.18, "rev-vdW-DF2": 1.27, "optB88-vdW": 1.26, "spread": "0.09 eV (8%)"}, "top_eV": {"r²SCAN+rVV10": 1.01, "rev-vdW-DF2": 1.16, "optB88-vdW": 1.13, "spread": "0.15 eV (15%)"}, "reaction_energy_eV": {"r²SCAN+rVV10": 0.34, "rev-vdW-DF2": 0.64, "optB88-vdW": 0.52, "spread": "0.30 eV (88%)"}, "vibrations": "calculated", "log10_prefactor_per_second_at_250_C": 12.2, "notes_on_the_results": {"doubts": ["By r²SCAN+rVV10 at 250 °C its H could return within a second, so its rate holds only if that H is carried off."]}}, "log10_rate_of_the_fastest_reaction_per_site_per_second": {"r²SCAN+rVV10": [-7.3, -5.1, -3.6], "rev-vdW-DF2": [-9.1, -6.6, -4.8], "optB88-vdW": [-8.8, -6.3, -4.6], "spread": [1.8, 1.5, 1.2]}, "other_reactions": [{"equation": "H₂ → H* + H*, with one H going to the face's N", "r²SCAN+rVV10": {"top_eV": 0.68, "reaction_energy_eV": 0.59}, "notes_on_the_results": {"doubts": ["At 250 °C its product mostly falls back."]}}]}}, "co_reactant_on_what_the_precursor_leaves_at_250_C": {"Si₃N₄": {"the_fragment": "It's the product of N–H* + Ru(EtCp)(NC₄H₄) → N–Ru(EtCp)* + pyrrole. The fragment is taken as given. By r²SCAN+rVV10 at 250 °C and 10 Pa it forms at 10^-4.8 s⁻¹ for each site. That first reaction has doubts of its own. An atom that is called the face's may be the fragment's.", "cell": "1.16 nm², 121 atoms before the gas, 1×1 k-points and 510 eV", "doubts": ["Some of these results are doubtful; see the notes after them."], "whole_molecule": {"held_by": "2 bonds between its H and the face's Ru", "shortest_distances_Å": {"its H to the face's Ru": 1.71}, "its_most_stretched_bond": "H–H, by 18%", "bader_charge_of_the_bound_molecule_e": -0.05, "binding_energy_eV": {"r²SCAN+rVV10": -0.22, "rev-vdW-DF2": -0.16, "optB88-vdW": -0.14, "HSE06-D3(BJ)": -0.21, "ωB97M-V": -0.19, "spread": "0.08 eV (36%)"}, "vibrations": "calculated", "desorption": {"log10_rate_constant_per_second": {"r²SCAN+rVV10": ["at once", "at once", "at once"], "rev-vdW-DF2": ["at once", "at once", "at once"], "optB88-vdW": ["at once", "at once", "at once"], "HSE06-D3(BJ)": ["at once", "at once", "at once"], "ωB97M-V": ["at once", "at once", "at once"]}}}, "fastest_reaction_by_r²SCAN+rVV10_at_250_C": {"equation": "Ru(EtCp)* + H₂ → RuH(EtCp)* + H*, with that H on an atom that held the fragment", "doubts": ["Some of these results are doubtful; see the notes after them."], "sort": "scission of its H–H bond across the fragment's bond to the face", "lengths_at_its_top_Å": {"H–H, parting": 0.96, "H–N, forming": 1.5, "Ru–H, forming": 1.75}, "bader_charge_of_the_gas's_atoms_at_its_end_e": 0.06, "barrier_eV": {"r²SCAN+rVV10": 0.92, "rev-vdW-DF2": 0.98, "optB88-vdW": 1.01, "HSE06-D3(BJ)": 0.81, "ωB97M-V": 0.87, "spread": "0.20 eV (22%)"}, "top_eV": {"r²SCAN+rVV10": 0.69, "rev-vdW-DF2": 0.82, "optB88-vdW": 0.87, "HSE06-D3(BJ)": 0.59, "ωB97M-V": 0.68, "spread": "0.28 eV (41%)"}, "reaction_energy_eV": {"r²SCAN+rVV10": -0.3, "rev-vdW-DF2": -0.17, "optB88-vdW": -0.14, "HSE06-D3(BJ)": -0.38, "ωB97M-V": -0.41, "spread": "0.27 eV (90%)"}, "vibrations": "calculated", "log10_prefactor_per_second_at_250_C": 12.9, "notes_on_the_results": {"doubts": ["An approximate top stands in for its transition state, so its rate is rough. By r²SCAN+rVV10 at 250 °C its product mostly falls back, so its rate rests on the assumed further step, and would be higher if that is quicker.", "Its saddle is DFT's version of a proposed path's top, and wasn't joined to the reactants and the product, so a higher one may lie on the way."]}}, "log10_rate_of_the_fastest_reaction_per_site_per_second": {"r²SCAN+rVV10": [-8.5, -8.8, -8.9], "rev-vdW-DF2": [-10.0, -10.0, -10.0], "optB88-vdW": [-10.4, -10.3, -10.2], "HSE06-D3(BJ)": [-7.6, -8.0, -8.3], "ωB97M-V": [-7.2, -7.8, -8.1], "spread": [3.2, 2.5, 2.1]}, "other_reactions": [{"equation": "Ru(EtCp)* + H₂ → RuH* + EtCpH", "doubts": ["Some of these results are doubtful; see the notes after them."], "r²SCAN+rVV10": {"top_eV": 0.67, "reaction_energy_with_the_by_product_in_the_gas_eV": 3.06, "the_same_with_the_product_settled_to_a_lower_form_which_the_rates_do_not_use_eV": 2.76}, "notes_on_the_results": {"doubts": ["At 250 °C its product mostly falls back.", "One of its bonds parts where no saddle was located, so its saddle is that of another stage.", "A path with a saddle 0.20 eV lower was passed over, for its poorer product or its other stages."]}}], "notes_on_the_results": {"doubts": ["The face has rearranged under the bound molecule, in that 1 of its Ru–N bonds parted. The binding includes that, and no barrier to it was searched for.", "D3's coefficients for Ru switch near these structures, by a step of about 0.13 eV for each such atom, so HSE06-D3(BJ)'s values are less sure."]}}}, "comparison": {"about": "These are calculated steps on ideal slabs, and no forecast of whether or where a film grows, even where the methods agree. A rule that we built on such steps called 22 of 50 published cases of selective deposition rightly (44%), where always saying “no selectivity” gets 25. What follows comes from the same states as the rates above. The precursor's uptake is how often an empty site gains it for at least a second. Where the bound molecule stays that long, every collision is assumed to count, less any that a calculated saddle before that state turns back. Otherwise it's the collisions times the chance of its likeliest reaction that leaves its central atom there. It has a range where a product can fall back or carry that atom off, or where the whole molecule, if it ignored its neighbours, would fill most sites but leaves within a second, as the further step that uses that state up takes a second or no time. Where r²SCAN+rVV10 has a by-product leave within that second, its calculated exit is the further step, and gives no range.", "log10_of_the_precursor's_uptake_on_TiN(100)_over_that_on_Si₃N₄": {"r²SCAN+rVV10": [9.8, 8.8, 8.0], "rev-vdW-DF2": [9.0, 7.4, 6.3], "optB88-vdW": [6.6, 6.4, 6.1], "spread": [3.2, 2.4, 1.9]}, "at_250_C": "By r²SCAN+rVV10, on TiN(100) the precursor is taken up by reacting (Ru(EtCp)(NC₄H₄) → C₁₁H₁₂NRu* + H*, by C–H scission, on the face's metal atoms), at about 10^4 s⁻¹. On TiN(100) the uptake is that into a deep minimum on that path, from which the rest of the reaction can be far slower. On TiN(100) that holds only if the H that it loses doesn't return. On Si₃N₄ the precursor is taken up by reacting (N–H* + Ru(EtCp)(NC₄H₄) → N–Ru(EtCp)* + pyrrole), at about 10^-5 s⁻¹. On Si₃N₄ part of that reaction's way has no calculated top, so the rate may be too high. Its calculated uptake is at least tenfold faster on TiN(100) by all 3 methods."}, "run_times": {"about": "Measured hours of all the calculations that this pair draws on, most of which other records share. A card is a GPU.", "programs": ["dft", "dft", "PET-MAD-S 1.6.0", "simple-dftd3 1.7"], "r²SCAN+rVV10": {"core_hours": 2640.35}, "rev-vdW-DF2": {"core_hours": 87.3}, "optB88-vdW": {"core_hours": 97.96}, "HSE06-D3(BJ)": {"core_hours": 52.29, "card_hours": 0.01}, "ωB97M-V": {"core_hours": 154.4, "card_hours": 0.01}, "searches, and other runs": {"core_hours": 432.07, "card_hours": 0.18}}}